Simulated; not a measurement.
{"formula": "SrSiAs2", "space_group": "C2/c", "property": "electric field gradients and quadrupole couplings", "method": {"name": "r²SCAN+rVV10", "program": "dft", "known_error": "In our tests on 74 crystals, 83 quadrupole couplings of various elements lay typically 10% from the measured ones, and within 25% four times in five, though small ones can be far off."}, "notes": ["The gradients are for atoms at rest. Vzz is the tensor's principal value of largest size. A coupling is the size of eQVzz/h, for the isotope's tabulated quadrupole moment Q (Stone, IAEA, INDC(NDS)-0833, 2021). A site's number counts its element's sites in the structure's order."], "caution": "Some of these results are doubtful; see the notes after them.", "structure": {"cell": {"a": 10.697, "b": 10.66, "c": 14.386, "beta": 100.5}, "sites": [["Sr", "8f", 0.0217, 0.174, 0.3927], ["Sr", "8f", 0.2064, 0.4505, 0.1181], ["Si", "8f", 0.1028, 0.1885, 0.659], ["Si", "8f", 0.1445, 0.4375, 0.8379], ["As", "4e", 0, 0.4192, 0.25], ["As", "4e", 0, 0.9435, 0.25], ["As", "8f", 0.0307, 0.3303, 0.9394], ["As", "8f", 0.1937, 0.049, 0.562], ["As", "8f", 0.2388, 0.1927, 0.2475]], "relaxed_in": "r²SCAN+rVV10", "starting_structure": "a calculated one from the Alexandria database"}, "values": {"sites": {"Sr1": {"Vzz_1e21_V_per_m2": 1.33, "asymmetry": 0.67, "isotope": "87Sr", "quadrupole_coupling_size_MHz": 9.84, "highest_NQR_line_MHz": 1.58}, "Sr2": {"Vzz_1e21_V_per_m2": -0.9, "asymmetry": 0.82, "isotope": "87Sr", "quadrupole_coupling_size_MHz": 6.63, "highest_NQR_line_MHz": 1.04}, "Si1": {"Vzz_1e21_V_per_m2": -0.64, "asymmetry": 0.89}, "Si2": {"Vzz_1e21_V_per_m2": 0.64, "asymmetry": 0.57}, "As1": {"Vzz_1e21_V_per_m2": -18.5, "asymmetry": 0.5, "Vzz_axis": "at 85° to its shortest bond (to Si)", "isotope": "75As", "quadrupole_coupling_size_MHz": 139, "highest_NQR_line_MHz": 72.5}, "As2": {"Vzz_1e21_V_per_m2": -13.7, "asymmetry": 0.65, "Vzz_axis": "at 90° to its shortest bond (to Si)", "isotope": "75As", "quadrupole_coupling_size_MHz": 103, "highest_NQR_line_MHz": 55.1}, "As3": {"Vzz_1e21_V_per_m2": -18.3, "asymmetry": 0.56, "Vzz_axis": "at 86° to its shortest bond (to Si)", "isotope": "75As", "quadrupole_coupling_size_MHz": 137, "highest_NQR_line_MHz": 72.2}, "As4": {"Vzz_1e21_V_per_m2": -15.9, "asymmetry": 0.87, "Vzz_axis": "at 85° to its shortest bond (to Si)", "isotope": "75As", "quadrupole_coupling_size_MHz": 120, "highest_NQR_line_MHz": 67.0}, "As5": {"Vzz_1e21_V_per_m2": -16.0, "asymmetry": 0.67, "Vzz_axis": "at 86° to its shortest bond (to Si)", "isotope": "75As", "quadrupole_coupling_size_MHz": 120, "highest_NQR_line_MHz": 64.4}}}, "ground_state": {"method": "r²SCAN+rVV10", "program": "dft", "energy_above_hull_meV_per_atom": 17, "magnetic_order": "none"}, "notes_on_the_results": {"notes": ["By Löwdin's projections, As1's p orbital along the axis of Vzz holds 1.50 electrons, and the two across it 1.15 each on average; As3's p orbital along the axis of Vzz holds 1.54 electrons, and the two across it 1.16 each on average; As5's p orbital along the axis of Vzz holds 1.50 electrons, and the two across it 1.16 each on average. These counts move charge from anions to cations, so they compare only between sites with like neighbours, and to about 0.03 electron. In our tests such counts followed large changes of a gradient, but not always those of about 10%.", "Where the asymmetry is near 1, Vzz's sign and axis say little.", "The remaining notes are on the crystal's structure and ground state.", "At its size, the gap in r²SCAN+rVV10 is typically 20 to 40% too narrow, by our tests, and can be under half the real one."]}, "run_times": {"this_property": ["r²SCAN+rVV10 single point with electric field gradients (32 atoms, 50 k-points): 41 s on 16 vCPUs (Intel Xeon).", "r²SCAN+rVV10 single point (32 atoms, 50 k-points): 32 s on 16 vCPUs (AMD EPYC).", "Together these used 19 vCPU-minutes."]}}